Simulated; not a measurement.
{"formula": "Mg5InSn3", "space_group": "P6_3/mcm", "property": "orbital make-up of the electronic states", "method": {"name": "r²SCAN, with Löwdin's projections of the states", "program": "our DFT code", "known_error": "In our tests on 61 crystals, our DFT code and VASP agreed within 0.05 eV on a centre and 1 point on a share nine times in ten, but another choice of orbitals often changes a share by 10 to 60% of itself, and typically moves a centre by 0.1 eV, or by 0.3 for an early metal's d and 0.7 for a metal's p."}, "notes": ["Our DFT code projects the states on free atoms' orbitals, made orthogonal by Löwdin's method, and our own script averages over energy, so counts and shares are approximate.", "A shell's centre is the mean energy of the middle 80% of its filled states, over all its element's atoms, and its marks are the means around their 10% and 90% points. Its count includes its share of the bonds, so a formally empty shell has one too.", "Energies are from the Fermi level, and states are counted down to −17 eV. A shell may have gaps between its marks, so its centre is a mean and needn't be a level. Weight in a distant band can pull a mark far out, and the centre too.", "Densities of states are of both spins, and are converged to about 5%, except beside narrow peaks and in dips. Those at the Fermi level are averaged over about 0.1 eV, so beside a steep edge they take in its tail.", "The rest of the states lies in shells that aren't named, such as most elements' outer s, or in no orbital, as between the atoms. Most metals' empty p shells aren't projected on, so their neighbours' counts and shares take in part of that weight.", "These states are calculated without spin–orbit coupling, which would split In 5p and Sn 5p.", "The remaining notes are on the crystal's structure and ground state.", "r²SCAN puts grey tin, the reference for Sn, about 0.1 eV per atom too far below white tin, the metal (against the real difference in Mehl et al., arXiv:2010.07168). So a metal's formation energy can be about 0.1 eV too high for each Sn atom, as our fit to measured intermetallics also finds, with a wide scatter. That changes its energy above the hull only where elemental Sn is a competing phase."], "structure": {"cell": {"a": 8.858, "c": 6.16}, "sites": [["Mg", "4d", "1/3", "2/3", 0], ["Mg", "6g", 0.3015, 0, 0.25], ["In", "2b", 0, 0, 0], ["Sn", "6g", 0.6292, 0, 0.25]], "relaxed_in": "r²SCAN", "starting_structure": "a calculated one from the Alexandria database"}, "values": {"filled_shells": {"In 5s": {"electrons_per_atom": 1.6, "centre_eV": -5.02, "lower_mark_eV": -8.7, "upper_mark_eV": -1.0}, "In 5p": {"electrons_per_atom": 2.3, "centre_eV": -3.69, "lower_mark_eV": -8.2, "upper_mark_eV": -0.7}, "Sn 5s": {"electrons_per_atom": 1.8, "centre_eV": -7.31, "lower_mark_eV": -9.1, "upper_mark_eV": -2.8}, "Sn 5p": {"electrons_per_atom": 3.7, "centre_eV": -2.66, "lower_mark_eV": -5.4, "upper_mark_eV": -0.6}}, "states_at_the_fermi_level_per_eV_per_atom": 0.36, "mean_states_per_eV_per_atom_in_ranges_from_the_fermi_level": {"−1.5 to 0 eV": 0.38, "−0.3 to 0 eV": 0.33, "0 to 0.3 eV": 0.39, "0 to 1.5 eV": 0.42}, "shares_at_the_fermi_level_percent": {"Sn 5p": 54, "In 5p": 10, "In 5s": 4, "Sn 5s": 4, "the rest": 28}, "states_at_the_fermi_level_per_eV_per_atom_of_its_element": {"In 5s": 0.13, "In 5p": 0.32, "Sn 5s": 0.039, "Sn 5p": 0.59}}, "ground_state": {"method": "r²SCAN", "program": "our DFT code", "energy_above_hull_meV_per_atom": 132, "magnetic_order": "none"}, "notes_on_the_results": {"notes": ["Within 1.5 eV of the Fermi level the density of states, per eV and atom and averaged over about 0.1 eV, is highest (0.51) at +1.45 eV. Within 1.5 eV of the Fermi level it is lowest (0.32) at −0.10 eV."]}, "run_times": {"this_property": ["Our DFT code, r²SCAN single point with density of states (18 atoms, 150 k-points, 891-point k-mesh for the density of states): 25 s on 16 vCPUs (AMD EPYC)."]}}